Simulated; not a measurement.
{"formula": "Mg2Mn3VS8", "space_group": "C2/m", "property": "effective masses", "method": {"name": "r²SCAN without spin–orbit coupling or phonons, as the bare bands' conductivity masses, averaged over each edge's carriers at 300 K", "program": "The DFT code and BoltzTraP2 26.3.1", "known_error": "Our tests don't cover masses that fail their checks, or that are from a gap under 0.1 eV."}, "notes": ["Carrier masses, by BoltzTraP2 on the DFT code's bands in r²SCAN without spin–orbit coupling, whose gap is 0.09 eV. They are averaged over the carriers in all of a band edge's valleys at 300 K, with one relaxation time. Below, k is in the reciprocal axes of the conventional cell. The figures in these notes are only a guide, and aren't given as values.", "The remaining notes are on the crystal's structure and ground state.", "r²SCAN can choose the wrong magnetic order, or give one to a crystal that really has none."], "caution": "Some of these results are doubtful; see the notes after them.", "values": {"electron_mass_mₑ": null, "hole_mass_mₑ": null}, "structure": {"cell": {"a": 13.082, "b": 7.029, "c": 6.986, "beta": 122.07}, "sites": [["Mg", "4i", 0.3711, 0, 0.1139], ["Mn", "2a", 0, 0, 0], ["Mn", "4f", 0.25, 0.25, 0.5], ["V", "2c", 0, 0, 0.5], ["S", "4i", 0.2237, 0, 0.7061], ["S", "4i", 0.2413, 0, 0.2664], ["S", "8j", 0.0093, 0.2322, 0.253]], "relaxed_in": "r²SCAN", "starting_structure": "a calculated one from the Materials Project"}, "ground_state": {"method": "r²SCAN", "program": "dft", "energy_above_hull_meV_per_atom": 54, "magnetic_order": "ferrimagnetic"}, "notes_on_the_results": {"notes": ["Electrons, whose edge lies at a point near k = (0.03, 0.49, −0.47): 0.56 mₑ at 9° from a, 0.74 along b and 0.88 at 9° from the normal to the ab plane, with a harmonic mean of 0.70. Their density-of-states mass, that of one band with both spins which would hold as many carriers as all their valleys do, is 0.90 mₑ. At the edge's own wavevector, the next band of its spin lies 0.14 eV higher. Among the states within 0.1 eV of the edge, that vertical distance falls to zero. The other spin's edge lies about 0.21 eV higher.", "Holes, whose edge lies at a point near k = (0.11, 0.01, −0.28): 0.80 mₑ along a, 3.88 along b and 4.42 normal to the ab plane, with a harmonic mean of 1.73. Their density-of-states mass, that of one band with both spins which would hold as many carriers as all their valleys do, is 2.16 mₑ. At the edge's own wavevector, the next band of its spin lies 0.15 eV lower. Among the states within 0.1 eV of the edge, that vertical distance falls to about 0.01 eV. The other spin's edge lies about 0.28 eV lower.", "With a gap under 0.1 eV the masses are unsure, since a slight error in the levels could close it, or change a light mass greatly.", "The remaining notes are on the crystal's structure and ground state.", "The crystal's relaxation began in space group R-3m with 14 atoms in the primitive cell, and didn't keep that symmetry.", "Against the structure on which the magnetic orders were first compared, the lowest one's relaxation strains the crystal by up to 7.6% and shifts atoms by up to 0.14 Å.", "Calculated moments can open a gap as narrow as this crystal's in one that is really a metal, as r²SCAN's do in TaSe₂, though a real gap may also be wider."]}, "run_times": {"this_property": ["r²SCAN single point with band energies, 7 runs (14 atoms, 144 k-points, spin-polarised): from 14 s (bands at 2 k-points) to 53 s (bands at 320 k-points) on 16 vCPUs (AMD EPYC), summing to 3.8 min.", "BoltzTraP2, band interpolation and Boltzmann transport (14 atoms, 8 bands, 713 irreducible k-points): 28 s on 4 vCPUs (Intel Xeon).", "Together these used 62 vCPU-minutes."]}}